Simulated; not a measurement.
{"formula": "Al4SnSe7", "space_group": "Pc", "property": "point defect", "of": {"defect": "N on Se's site", "site": ["Se", "2a", 0.2144, 0.2437, 0.9266]}, "method": {"name": "r²SCAN+rVV10 supercell at one k-point, searched from several starting structures in PBEsol, corrected for its size, and set against HSE06's band edges", "program": "VASP 6.6.1, with our DFT code for the band edges and the permittivity, and pydefect 0.10.1 for the correction", "known_error": "Twenty-four acceptors' levels were 0.26 eV from measured ones on average, and mostly too deep, and localised holes were up to 0.8 eV too deep; formation energies were 0.5 eV off for Schottky and Frenkel pairs, nearly all in halides, and a like calculation of neutral oxygen vacancies was 0.8 eV off."}, "notes": ["The remaining notes are on the crystal's structure and ground state.", "The gap in r²SCAN+rVV10 is typically 20 to 30% too narrow, by our tests."], "caution": "Some of these results are doubtful; see the notes after them.", "structure": {"cell": {"a": 7.597, "b": 6.685, "c": 13.022, "beta": 106.45}, "sites": [["Al", "2a", 0, 0.0598, 0], ["Al", "2a", 0.2489, 0.4235, 0.5067], ["Al", "2a", 0.3708, 0.2467, 0.2404], ["Al", "2a", 0.5041, 0.0722, 0.0025], ["Sn", "2a", 0.8457, 0.3657, 0.1917], ["Se", "2a", 0.0914, 0.0582, 0.1922], ["Se", "2a", 0.2144, 0.2437, 0.9266], ["Se", "2a", 0.3669, 0.4165, 0.693], ["Se", "2a", 0.4807, 0.2654, 0.4364], ["Se", "2a", 0.6058, 0.053, 0.1946], ["Se", "2a", 0.7304, 0.2618, 0.9534], ["Se", "2a", 0.958, 0.2732, 0.4354]], "relaxed_in": "r²SCAN+rVV10", "starting_structure": "a guess, made by putting other elements into another crystal's structure, and relaxing or resizing it with learned potentials"}, "values": {"host_band_gap_eV": 3.21, "stable_charges": [0, -1], "further_charges_may_be_stable": true, "transition_levels": [{"charges": "0/-1", "above_valence_band_eV": 0.6, "below_conduction_band_eV": 2.61, "kind": "hole localised at the defect"}], "formation_energy_with_fermi_level_at_valence_band_top_eV": {"0": 2.21, "-1": 2.81}, "formation_energy_with_fermi_level_in_mid_gap_eV": 1.2, "growth_for_these_energies": {"favours_the_defect": "most", "chemical_potentials_from_elements_at_0_K_eV": {"N": -1.3, "Se": -0.29}, "in_equilibrium_with": ["solid Al₂Se₃ (structure by analogy)", "solid AlN from the Materials Project", "solid SnSe₂ from the Materials Project"]}, "unpaired_electrons": {"0": 1, "-1": 0}}, "ground_state": {"method": "r²SCAN+rVV10", "program": "our DFT code", "energy_above_hull_meV_per_atom": 0, "magnetic_order": "none"}, "notes_on_the_results": {"notes": ["Charges from +1 to −1 were calculated, in a supercell of 48 atoms whose images lie 10.1 Å apart. There, at one mean-value k-point, away from Γ, VASP relaxed ten defect structures with PBEsol, and then, with r²SCAN+rVV10, the best at each charge that the defect held. A relaxation stops, often at its first step in the second functional, once it is predicted to gain under 4 meV more in the first or 8 meV in the second, and that gain is counted. One that runs out of steps may have up to 50 meV left. The size correction (after Kumagai and Oba) uses a static permittivity of 7.3 to 19.4 by axis. Of three sites it is on the one that is lowest at a charge of −1, by 0.59 and 0.92 eV in PBEsol. Its other charges were started only there, and on another site its levels may differ. Of the seven sites that Se has, only three were calculated.", "Aligned by the mean electrostatic potential, HSE06's valence-band top lies 0.26 eV below r²SCAN+rVV10's, and its conduction-band bottom 0.16 eV above r²SCAN+rVV10's, whose gap is 2.79 eV with the supercell's settings. These values leave out spin–orbit coupling, which narrows the ground state's gap by 0.07 eV. Unless it is said below, a deep level stays put while those edges move, so its depth changes by that edge's shift.", "At the level (0/−1) the hole is localised on and around one Sn (one with 4 Se neighbours). Its energy is taken from the orbital that it empties, in the distorted cell with that orbital filled, since r²SCAN would spread it out, and moves with the valence-band top from r²SCAN to HSE06. In our tests holes that spread this far over their neighbours came out 0.2 to 0.3 eV too deep in a cell of the usual size. It isn't known whether the defect can turn positive, since no starting structure put a second hole into the first one's distortion.", "At a charge of −1, it has 3 Al at 1.84 Å, where Se had 3 Al at 2.44 Å, and lies 0.6 Å off the site. At a charge of 0 the defect has the localised hole. 34% of its orbital is on one Sn, with 46% in all on four Se nearby. The Sn's 4 bonds to Se, of 2.76 to 3.18 Å, shorten by between 0.08 and 0.25 Å. The Sn moves 0.40 Å relative to those neighbours.", "The following capture's numbers are only for information, and aren't settled, since the carrier is loosely trapped, and in GaN such a one's emission came out 0.8 eV too low. At a charge of 0 the defect can capture an electron from the conduction-band bottom, which frees 2.61 eV. The atoms then move, by 7.8 amu^½ Å in mass-weighted distance, and give 0.54 eV to phonons, so the emission peaks at 2.07 eV. Of that relaxation, 0.13 eV is the correction for the cell's size, mostly for the ions' polarisation beyond it. The motion and its forces are only those within the cell. By the forces that set off that motion, the phonons' mean energy is 23 meV, and so the Huang–Rhys factor is 24. That makes the band 0.26 eV wide at half its height in the cold, and 0.41 eV at 300 K. The two states' parabolas cross 2.0 eV up, which is the classical barrier to capture without light. Any error in HSE06's gap passes into these energies.", "At a charge of +1 at least one starting structure didn't settle, or rearranged the whole cell, and is left out. At a charge of +1, r²SCAN+rVV10's own state would be stable. It is left out, since this method can't put a further hole's energy on the same footing as the trapped first one's, so the defect may well turn positive.", "These further numbers aren't settled. A state at a charge of +1 isn't counted, since this method can't put a further, loosely held hole on the same footing as the trapped first one. If it is counted, then by r²SCAN+rVV10's own states, at +1, 0 and −1, without the trapped one, (+1/−1) lies 0.43 eV above the valence-band top.", "By this method a hole also traps itself in the perfect crystal, by perhaps 0.23 eV, so no more than the rest of its depth binds it to the defect.", "N₂ is taken as no richer than at 1000 K and 1 bar, and all else is at 0 K. With the Fermi level less than 0.40 eV below the conduction-band bottom its energy is below zero, so it would form until it had pushed the Fermi level back.", "Only the nearest neighbours are listed, so longer bonds may be left out. HSE06 often makes so wide a gap too narrow, by a few tenths of an eV or, in the widest, by over 2 eV, so levels may lie further from one edge or both than is given, and one just inside the true gap may be missed. The edges' error also passes into the formation energies of charged states, and of those with a shallow or localised carrier."]}, "run_times": {"this_property": ["Our DFT code, r²SCAN single point (24 atoms, 18 k-points): 26 s on 4 vCPUs (AMD EPYC).", "Our DFT code, r²SCAN single point (24 atoms, 72 k-points): 26 s on 16 vCPUs (AMD EPYC).", "Our DFT code, r²SCAN single point with band energies, 5 runs (24 atoms): from 15 s (18 k-points, bands at 8 k-points) to 51 s (18 k-points, bands at 69 k-points) on 16 vCPUs (AMD EPYC), summing to 2.4 min.", "Our DFT code, HSE06 single point with band energies (24 atoms, 18 k-points, bands at 5 k-points): 4.8 min on 32 vCPUs (AMD EPYC).", "Our DFT code, r²SCAN DFPT Γ-point phonons, permittivity and Born charges with their ground state (24 atoms, 18 k-points, further k-points of its own for the field's response): 2.7 min on 16 vCPUs (AMD EPYC).", "Our DFT code, r²SCAN DFPT Γ-point phonons with their ground state (24 atoms, 60 k-points): 3.5 min on 16 vCPUs (AMD EPYC).", "pydefect, finite-size charge corrections, 17 runs: 2 to 3 s each on 4 vCPUs, summing to 37 s.", "Its runs, timed or not, include those on the perfect crystal, and any on an element, but not those behind its hull of competing phases."]}}